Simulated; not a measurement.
{"formula": "BaBiO2Cl", "space_group": "Cmcm", "property": "band gap", "method": {"name": "HSE06, without phonons or spin–orbit coupling, but for the values that name the coupling", "program": "dft", "known_error": "In our tests on 56 compounds of Tl, Pb or Bi, HSE06 without spin–orbit coupling missed the measured gap by 0.5 eV on average, and was usually too wide."}, "notes": ["HSE06's band edges were sought on its k-mesh, at points where the ground state's bands lie at or near their edges, and where its own levels pointed to a narrower gap. So a place that symmetry doesn't fix is usually taken from those bands, and is only rough.", "The change that spin–orbit coupling makes to the gap is from HSE06 made self-consistent with it.", "In our tests on 16 gaps under 4 eV, HSE06 with the coupling was 0.2 eV narrower than measured on average, and it can be 1 eV narrower in an ionic crystal.", "Coordinates of k are in the reciprocal axes of the conventional cell."], "structure": {"cell": {"a": 5.919, "b": 13.066, "c": 5.712}, "sites": [["Ba", "4c", 0, 0.1186, 0.25], ["Bi", "4c", 0, 0.4244, 0.25], ["O", "8e", 0.2743, 0, 0], ["Cl", "4c", 0, 0.7535, 0.25]], "relaxed_in": "r²SCAN", "starting_structure": "a calculated one from the Materials Project"}, "values": {"band_gap_eV": 4.34, "gap_type": "indirect, but nearly direct", "valence_top_at": "zone-boundary point k = (0.5, 0.5, 0)", "conduction_bottom_at": "near k = (0.39, 0.06, 0)", "least_direct_gap_eV": 4.36, "least_direct_gap_at": "near k = (0.41, 0.04, 0)", "band_gap_with_spin_orbit_eV": 4.04, "least_direct_gap_with_spin_orbit_eV": 4.07}, "measured": ["Measured: band gap 3.71 eV (powder, UV-vis diffuse reflectance)."], "ground_state": {"method": "r²SCAN", "program": "dft", "energy_above_hull_meV_per_atom": 0, "band_gap_eV": 3.7, "band_gap_with_spin_orbit_eV": 3.39, "magnetic_order": "none"}, "notes_on_the_results": {"notes": ["At their nearest, the two edges' k-points lie 0.24 Å⁻¹ apart."]}, "run_times": {"this_property": ["HSE06 single point with band energies, 2 runs (10 atoms): 14 s (3×3×3 k-mesh, bands at 5 k-points) and 17 s (36 k-points, bands at 3 k-points) on 16 vCPUs (AMD EPYC).", "HSE06+SOC single point with band energies (10 atoms, 3×3×3 k-mesh, bands at 5 k-points): 81 s on 16 vCPUs (AMD EPYC).", "Together these used 30 vCPU-minutes."]}}